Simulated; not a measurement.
{"formula": "Ag2CuSnSe3S", "space_group": "Cm", "property": "Bader charges", "method": {"name": "r²SCAN+rVV10, with Bader's analysis of the density", "program": "our DFT code", "known_error": "In our tests on over 100 crystals, our DFT code's and VASP's mean charges of an element differed by 0.01 e in the median, and by about 0.3 e at most, in perchlorates, where our DFT code's match a calculation with all the electrons."}, "notes": ["A Bader charge is not an oxidation state: in a salt it's usually smaller, and in an alloy it also counts how the atoms share the space.", "Our own script averages the atoms' charges, and gives any maximum of the density on a bond between two like atoms of a non-metal or metalloid to those atoms.", "Electrons between the atoms, as in an electride, count as an atom's unless the density has a maximum there.", "The values leave out spin–orbit coupling."], "values": {"mean_charges_e": {"Ag": 0.36, "Cu": 0.51, "Sn": 1.31, "Se": -0.59, "S": -0.78}, "mean_basin_volumes_Å3": {"Ag": 22.3, "Cu": 14.5, "Sn": 21.0, "Se": 29.2, "S": 25.2}}, "structure": {"cell": {"a": 7.797, "b": 7.992, "c": 7.308, "beta": 122.24}, "sites": [["Ag", "4b", 0, 0.2336, 0], ["Cu", "2a", 0.4792, 0, 0.4807], ["Sn", "2a", 0.9932, 0, 0.4888], ["Se", "2a", 0.6059, 0, 0.2463], ["Se", "4b", 0.1088, 0.2664, 0.7221], ["S", "2a", 0.1392, 0, 0.2648]], "relaxed_in": "r²SCAN+rVV10", "starting_structure": "a calculated one from the Open Quantum Materials Database"}, "ground_state": {"method": "r²SCAN+rVV10", "program": "our DFT code", "energy_above_hull_meV_per_atom": 48, "magnetic_order": "none"}, "run_times": {"this_property": ["Our DFT code, r²SCAN+rVV10 single point with Bader charges (8 atoms, 512 k-points): 27 s on 16 vCPUs (AMD EPYC)."]}}